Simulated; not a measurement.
{"formula": "NaCoF6", "space_group": "R-3m", "property": "effective masses", "method": {"name": "r²SCAN+U without spin–orbit coupling or phonons, as the bare bands' conductivity masses, averaged over each edge's carriers at 300 K", "program": "The DFT code and BoltzTraP2 26.3.1"}, "notes": ["A carrier's mass is the harmonic mean over directions.", "The distance to the next band is the least at one k-point, among the states within 0.1 eV of the edge.", "The moments are held in their order, which a real crystal may have lost at 300 K. Another order, even of nearly the same energy, can halve or double a heavy mass.", "These masses can depend strongly on the U, and with the same U two codes differed by a quarter in one of our tests. Real carriers in such a crystal may hop as small polarons, which are left out.", "The remaining notes are on the crystal's structure and ground state.", "In our tests on five chlorides and bromides, the gap in r²SCAN with a U was up to 1.5 eV too narrow. We have tested no fluoride, whose gap may be several eV too narrow.", "r²SCAN+U can choose the wrong magnetic order, or give one to a crystal that really has none."], "caution": "Some of these results are doubtful; see the notes after them.", "structure": {"cell": {"a": 7.142, "c": 6.474}, "sites": [["Na", "3a", 0, 0, 0], ["Co", "3b", 0, 0, 0.5], ["F", "18h", 0.1143, 0.8857, 0.659]], "relaxed_in": "r²SCAN+U (U = 2.3 eV on Co)", "starting_structure": "a calculated one, made by putting other elements into a structure from the Materials Project or the Crystallography Open Database and relaxing it with the learned potential PET-OMat"}, "values": {"electron_mass_mₑ": 24, "electron_masses_by_direction_mₑ": {"in the ab plane": 27, "along c": 20}, "electron_density_of_states_mass_mₑ": 23, "effective_density_of_conduction_states_at_300_K_per_cm3": 2.8e+21, "distance_to_the_next_conduction_band_of_its_spin_eV": 0.0, "hole_mass_mₑ": 4.1, "hole_masses_by_direction_mₑ": {"in the ab plane": 3.1, "along c": 10}, "hole_density_of_states_mass_mₑ": 4.2, "effective_density_of_valence_states_at_300_K_per_cm3": 2.2e+20, "distance_to_the_next_valence_band_of_its_spin_eV": 0.1}, "ground_state": {"method": "r²SCAN+U", "program": "dft", "energy_above_hull_meV_per_atom": 19, "magnetic_order": "antiferromagnetic"}, "notes_on_the_results": {"notes": ["The gap of these bands, 1.29 eV, is well under HSE06's, 2.73, but HSE06 can overstate the gaps of such compounds, so either may be the nearer.", "The magnetic cell is twice as large as the crystal's primitive cell. That folds the bands, so the next band can be the same one, brought from another wavevector.", "The remaining notes are on the crystal's structure and ground state.", "Another structure of this formula, one from OQMD in space group P-1, lies 15 meV per atom below the crystal."], "on_the_method": {"known_error": "We have no test on magnets or on bands as narrow as its electrons' and holes', whose masses depend strongly on the functional and the U, and whose real carriers often hop as small polarons."}}, "run_times": {"this_property": ["r²SCAN+U single point with band energies, 4 runs (16 atoms, 243 k-points, spin-polarised): from 17 s (bands at 44 k-points) to 36 s (bands at 320 k-points) on 16 vCPUs (Intel Xeon), summing to 1.7 min.", "BoltzTraP2, band interpolation and Boltzmann transport (16 atoms, 14 bands, 133 irreducible k-points): 7 s on 4 vCPUs (AMD EPYC).", "Together these used 28 vCPU-minutes."]}}